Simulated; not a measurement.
{"formula": "Rb2HgGa2Cl6", "space_group": "P-1", "property": "orbital make-up of the electronic states", "method": {"name": "r²SCAN+rVV10, with Löwdin's projections of the states", "program": "our DFT code", "known_error": "In our tests on 61 crystals, our DFT code and VASP agreed within 0.05 eV on a centre and 1 point on a share nine times in ten, but another choice of orbitals often changes a share by 10 to 60% of itself, and typically moves a centre by 0.1 eV, or by 0.3 for an early metal's d and 0.7 for a metal's p."}, "notes": ["Our DFT code projects the states on free atoms' orbitals, made orthogonal by Löwdin's method, and our own script averages over energy, so counts and shares are approximate.", "A shell's centre is the mean energy of the middle 80% of its filled states, over all its element's atoms, and its marks are the means around their 10% and 90% points. Its count includes its share of the bonds, so a formally empty shell has one too.", "Energies are from the valence-band top, and states are counted down to −17 eV. A shell may have gaps between its marks, so its centre is a mean and needn't be a level. Weight in a distant band can pull a mark far out, and the centre too.", "The shares of the highest filled and the lowest empty state are means over any states that are degenerate with them. Those within 0.3 eV can differ, since a flatter band nearby can outweigh that state.", "These states are calculated without spin–orbit coupling, which would split Hg 5d and Rb 4p.", "The remaining notes are on the crystal's structure and ground state.", "The gap of a halide in r²SCAN+rVV10 is typically 25 to 35% too narrow, by our tests."], "caution": "Some of these results are doubtful; see the notes after them.", "values": {"filled_shells": {"Rb 4p": {"electrons_per_atom": 6.0, "centre_eV": -10.02, "lower_mark_eV": -10.1, "upper_mark_eV": -10.0}, "Hg 5d": {"electrons_per_atom": 10.0, "centre_eV": -4.19, "lower_mark_eV": -4.3, "upper_mark_eV": -3.9}, "Ga 4s": {"electrons_per_atom": 1.0, "centre_eV": -6.69, "lower_mark_eV": -15.3, "upper_mark_eV": -1.3}, "Ga 4p": {"electrons_per_atom": 1.6, "centre_eV": null, "lower_mark_eV": null, "upper_mark_eV": -1.1}, "Cl 3p": {"electrons_per_atom": 5.5, "centre_eV": -2.6, "lower_mark_eV": -4.4, "upper_mark_eV": -1.6}}, "shares_within_0.3_eV_of_the_valence_band_top_percent": {"Cl 3p": 28, "Ga 4p": 4, "Ga 4s": 2, "the rest": 66}, "shares_within_0.3_eV_of_the_conduction_band_bottom_percent": {"Ga 4s": 37, "Cl 3p": 22, "Ga 4p": 11, "the rest": 30}, "shares_of_the_highest_filled_state_percent": {"Cl 3p": 33, "Ga 4p": 12, "Ga 4s": 4, "the rest": 51}, "shares_of_the_lowest_empty_state_percent": {"Ga 4s": 33, "Cl 3p": 18, "Ga 4p": 8, "the rest": 41}}, "structure": {"cell": {"a": 6.547, "b": 7.987, "c": 8.83, "alpha": 83.93, "beta": 58.61, "gamma": 68.58}, "sites": [["Rb", "2i", 0.5215, 0.1973, 0.728], ["Hg", "1a", 0, 0, 0], ["Ga", "2i", 0.1777, 0.3621, 0.4184], ["Cl", "2i", 0.2313, 0.2415, 0.1766], ["Cl", "2i", 0.1366, 0.1363, 0.5971], ["Cl", "2i", 0.564, 0.3626, 0.3269]], "relaxed_in": "r²SCAN+rVV10", "starting_structure": "a calculated one from the Alexandria database"}, "ground_state": {"method": "r²SCAN+rVV10", "program": "our DFT code", "energy_above_hull_meV_per_atom": 77, "magnetic_order": "none"}, "notes_on_the_results": {"notes": ["Part of Ga 4p lies far down, among the s bands, which pull its lower mark down to −15.4 eV, and can pull its centre too, which comes out at −5.97 eV, so neither is given as a value.", "The highest energy at which Rb 4p holds most of the states is −9.93 eV, and the next band begins 3.25 eV above that.", "The rest of the states lies in shells that aren't named, such as most elements' outer s, or in no orbital, as between the atoms. At the valence-band top and lowest empty state it is so large that the named shells are a poor description. Most metals' empty p shells aren't projected on, so their neighbours' counts and shares take in part of that weight.", "The remaining notes are on the crystal's structure and ground state.", "The crystal's relaxation moved far from the starting structure."]}, "run_times": {"this_property": ["Our DFT code, r²SCAN+rVV10 single point with density of states (11 atoms, 80 k-points, 640-point k-mesh for the density of states): 88 s on 16 vCPUs (Intel Xeon)."]}}